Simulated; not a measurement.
{"formula": "Rb2PbCoO4", "space_group": "I-4", "property": "electric field gradients and quadrupole couplings", "method": {"name": "r²SCAN+U (U = 2.3 eV on Co)", "program": "dft", "known_error": "In our tests on 74 crystals, none a known magnet or with a U, 83 quadrupole couplings lay typically 10% from the measured ones, but small ones can be far off, and in four salts with nearly degenerate d orbitals Fe's Mössbauer splittings were mostly 1.6 to 3 times too large."}, "notes": ["The gradients are for atoms at rest. Vzz is the tensor's principal value of largest size. A coupling is the size of eQVzz/h, for the isotope's tabulated quadrupole moment Q (Stone, IAEA, INDC(NDS)-0833, 2021). A site's number counts its element's sites in the structure's order.", "Spin–orbit coupling is left out, which can move the gradients at and beside Pb. In our tests it moved some heavy elements' by next to nothing, and Bi's in Bi₂Se₃ by over half.", "We haven't compared a gradient at Pb with measurement, so the known error doesn't cover it.", "The gradients are those of the magnetic state, whose order, uneven filling of the orbitals or slight distortion can give a site a gradient or an asymmetry that the structure's symmetry forbids. Where it makes a site's atoms differ, the largest is given. An NQR line leaves out the hyperfine field of that order, which would split it.", "The remaining notes are on the crystal's structure and ground state.", "In our tests on oxides, the gap in r²SCAN with a U missed measured ones by 0.5 eV on average, and was about as often too wide as too narrow.", "r²SCAN+U can choose the wrong magnetic order, or give one to a crystal that really has none."], "caution": "The crystal's structure or ground state is in some doubt; see the notes after the results.", "values": {"sites": {"Rb1": {"Vzz_1e21_V_per_m2": 2.32, "asymmetry": 0.0, "isotope": "87Rb", "quadrupole_coupling_size_MHz": 7.47, "highest_NQR_line_MHz": 3.74}, "Rb2": {"Vzz_1e21_V_per_m2": 5.5, "asymmetry": 0.0, "isotope": "87Rb", "quadrupole_coupling_size_MHz": 17.8, "highest_NQR_line_MHz": 8.88}, "Pb": {"Vzz_1e21_V_per_m2": 10.1, "asymmetry": 0.0}, "Co": {"Vzz_1e21_V_per_m2": 6.1, "asymmetry": 0.0, "Vzz_axis": "along c", "isotope": "59Co", "quadrupole_coupling_size_MHz": 62.0, "highest_NQR_line_MHz": 13.3}, "O": {"Vzz_1e21_V_per_m2": 11.6, "asymmetry": 0.2, "isotope": "17O", "quadrupole_coupling_size_MHz": 7.18, "highest_NQR_line_MHz": 2.14}}}, "structure": {"cell": {"a": 6.192, "c": 7.636}, "sites": [["Rb", "2a", 0, 0, 0], ["Rb", "2c", 0, 0.5, 0.25], ["Pb", "2b", 0, 0, 0.5], ["Co", "2d", 0, 0.5, 0.75], ["O", "8g", 0.143, 0.2525, 0.6414]], "relaxed_in": "r²SCAN+U (U = 2.3 eV on Co)", "starting_structure": "a calculated one from the Alexandria database"}, "ground_state": {"method": "r²SCAN+U", "program": "dft", "energy_above_hull_meV_per_atom": 47, "magnetic_order": "ferromagnetic"}, "notes_on_the_results": {"notes": ["By Löwdin's projections, Co's d orbitals hold 7.21 electrons, and dxy + dx²−y² − (dxz + dyz)/2 − dz² is 0.00, with z along the axis of Vzz. These counts move charge from anions to cations, so they compare only between sites with like neighbours, and to about 0.03 electron. A positive imbalance makes Vzz more positive, but uneven p orbitals, which aren't counted, often outweigh it.", "The remaining notes are on the crystal's structure and ground state.", "The electrons with a U may settle in several states, and this is the lowest that a search found in this cell."]}, "run_times": {"this_property": ["r²SCAN+U single point with electric field gradients (8 atoms, 360 k-points, spin-polarised): 58 s on 4 vCPUs (Intel Xeon).", "r²SCAN+U single point (8 atoms, 360 k-points, spin-polarised): 54 s on 4 vCPUs (AMD EPYC).", "Together these used 7.5 vCPU-minutes."]}}